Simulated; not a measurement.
{"formula": "SrLa2SnO6", "space_group": "R-3", "property": "lattice thermal conductivity", "of": {"temperature_K": 600}, "method": {"name": "the phonons' Boltzmann equation with three-phonon, four-phonon and isotope scattering, and wave-like tunnelling between branches, on forces from r²SCAN", "program": "The DFT code, phono3py 4.13 and FourPhonon 1.3, with our own scripts for the force constants", "known_error": "In our tests near 300 K, some in PBEsol, crystals that were too anharmonic for this method or had imaginary modes came out at 0.3 to 4 times the measured value."}, "notes": ["The crystal is taken as perfectly ordered, and any mixing of its elements on one kind of site, as in a solid solution, would usually lower the conductivity, and greatly if their masses differ widely.", "Wavevectors q are in the reciprocal axes of the conventional cell.", "The values leave out spin–orbit coupling.", "The remaining notes are on the crystal's structure and ground state.", "The gap in r²SCAN is typically 20 to 30% too narrow, by our tests."], "caution": "Some of these results are doubtful; see the notes after them.", "structure": {"cell": {"a": 6.122, "c": 14.45}, "sites": [["Sr", "3a", 0, 0, 0], ["La", "6c", 0, 0, 0.2721], ["Sn", "3b", 0, 0, 0.5], ["O", "18f", 0.022, 0.2819, 0.5863]], "relaxed_in": "r²SCAN", "starting_structure": "a calculated one from the Alexandria database"}, "values": {"conductivity_W_per_m_K": null}, "ground_state": {"method": "r²SCAN", "program": "dft", "energy_above_hull_meV_per_atom": 71, "magnetic_order": "none"}, "notes_on_the_results": {"notes": ["The conductivity isn't settled, since at 600 K the calculated widths of its phonons are on average 10.7% of their frequencies, and we trust this perturbation theory only up to 8%. The fitted force constants give no imaginary phonon.", "The solution itself came to 1.85 W/(m K), as a mean over directions. That and the figures below may be far off, and count as no values. In our tests, crystals that were too anharmonic mostly came out at 0.4 to 0.9 times their measured conductivities, but CuI at 4 times. The force constants were fitted to the forces in 142 randomly displaced supercells, with Born charges found by perturbation theory with r²SCAN.", "By direction, the solution came to 1.99 W/(m K) in the plane of a and b, and 1.55 along c.", "The heat capacity is 2.52 MJ/(m³ K). In displacements as large as classical thermal motion's, the cubic forces are 22% of the harmonic ones. The strongest bonds set that figure, which says little of a loosely held atom. Over all the modes, most of which carry little heat, the phonons' widths are on average 10.7% of their frequencies. Four-phonon collisions make 14% of the scattering of those that carry the heat.", "Half of the heat is carried by phonons below 45 cm⁻¹, and nine tenths below 263, in a spectrum that reaches 633. Half is carried by free paths of over 14 nm, in modes that hold 0.45% of the heat capacity. Half is carried by phonons that are faster than 2.9 km/s, and half by those that live longer than 4.5 ps. These medians follow whichever modes still carry the heat, so more scattering can raise them.", "By frequency, in steps of 50 cm⁻¹ from zero, the shares of the heat are 57, 19, 7, 4, 2, 2, 2, 1, 1 and 2%, with 3% above 500. By branch, counted from the lowest at each wavevector, the first 6 carry 18, 38, 19, 1, 1 and 1%, and the other 24 together 21%.", "These are the 8 modes with the largest shares of the heat on this mesh of 1,215 wavevectors, each with its number of equivalent wavevectors, its frequency, speed and lifetime, and their joint share: branch 2 at q = (1/9, 0, 0), ×6, 23 cm⁻¹, 3.3 km/s, 34 ps, 8.0%; branch 3 at q = (1/9, 0, 0), ×6, 39 cm⁻¹, 5.4 km/s, 6.7 ps, 4.3%; branch 2 at q = (0, 1/9, 1/5), ×6, 25 cm⁻¹, 3.0 km/s, 26 ps, 4.2%; branch 3 at q = (0, 0, 1/5), ×2, 22 cm⁻¹, 4.7 km/s, 35 ps, 3.5%; branch 2 at q = (1/9, 0, 1/5), ×6, 27 cm⁻¹, 3.2 km/s, 18 ps, 3.1%; branch 3 at q = (1/9, 0, 1/5), ×6, 41 cm⁻¹, 5.0 km/s, 5.8 ps, 2.5%; branch 2 at q = (1/9, 0, 2/5), ×6, 38 cm⁻¹, 3.1 km/s, 16 ps, 2.0%; branch 1 at q = (1/9, 0, 1/5), ×6, 24 cm⁻¹, 3.2 km/s, 11 ps, 2.0%. The modes nearest Γ also stand for the longer waves that the mesh misses, so their shares, and those of the lowest frequencies, depend on the mesh.", "It would be 12% higher without four-phonon scattering, the same with one isotope of each element, and the same by relaxation times, which treat every collision as resisting the flow. Tunnelling between modes gives 33% of it, or 0.62 W/(m K), which is left out of the shares of the heat above. Our own correction for the longest sound waves, which phono3py's mesh samples poorly, gives 9% of the conductivity. In grains of 100 nm, whose walls scatter every phonon, it is 1.58 W/(m K), or 85% as much. That includes 0.61 W/(m K) of tunnelling, which was calculated again with the walls' scattering added to the modes' widths. Of the heat in those grains, tunnelling aside, half is carried below 54 cm⁻¹ and nine tenths below 322, and the lowest three branches carry 69%. With tunnelling, the conductivity within such a grain is 1.73 W/(m K) along a, 1.73 along b and 1.28 along c. Tunnelling isn't calculated again for the mean values without four-phonon scattering and with one isotope of each element, but is held at 0.62 W/(m K).", "By the fitted force constants, the lowest optical mode at Γ is 109 cm⁻¹, moving the atoms mostly along c, with 99% of its kinetic energy on La; and the lowest mode of the waves that double the cell, at q = (0, 0, 3/2), is 47 cm⁻¹, moving the atoms mostly perpendicular to c, with 56% of its kinetic energy on La, 31% on O and 13% on Sr. A mode can be low because its atoms are heavy, so these shares needn't show which atom is held most loosely.", "At 600 K its phonons are strongly damped. Heat then also shifts their frequencies, which is left out, and can change the value by a third or more.", "A separate calculation of its harmonic spectrum, by frozen waves, found no imaginary mode at its own wavevectors."]}, "run_times": {"this_property": ["Drawing of randomly displaced supercells: 2 s on 4 vCPUs (Intel Xeon).", "r²SCAN single point, 124 runs: from 9 s (40 atoms, 4 k-points) to 37 s (40 atoms, 2×2×2 k-mesh) on 4 vCPUs (Intel Xeon), summing to 44 min.", "r²SCAN single point, 22 runs (50 atoms): from 9 s to 18 s (both of those: 2×2×2 k-mesh) on 16 vCPUs (Intel Xeon), summing to 4.7 min.", "r²SCAN DFPT permittivity and Born charges with their ground state (10 atoms, 4×4×4 k-mesh, further k-points of its own for the field's response): 10 s on 16 vCPUs (Intel Xeon).", "phono3py and FourPhonon, phonon Boltzmann transport with three-phonon scattering and randomly sampled four-phonon processes, after a fit of force constants to given forces (10 atoms, 1,215 three-phonon q-points): 5.1 min on 16 vCPUs (AMD EPYC).", "Together these used 5.6 vCPU-hours."]}}